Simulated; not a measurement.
{"formula": "Sr2InGa3", "space_group": "Cm", "property": "Bader charges", "method": {"name": "r²SCAN, with Bader's analysis of the density", "program": "our DFT code", "known_error": "In our tests on over 100 crystals, our DFT code's and VASP's mean charges of an element differed by 0.01 e in the median, and by about 0.3 e at most, in perchlorates, where our DFT code's match a calculation with all the electrons."}, "notes": ["Sites are numbered by element in the order of the structure's list, and are given only where an element's atoms differ by 0.05 e or more.", "A Bader charge is not an oxidation state: in a salt it's usually smaller, and in an alloy it also counts how the atoms share the space.", "Our own script averages the atoms' charges, and gives any maximum of the density on a bond between two like atoms of a non-metal or metalloid to those atoms.", "Electrons between the atoms, as in an electride, count as an atom's unless the density has a maximum there."], "structure": {"cell": {"a": 11.148, "b": 4.825, "c": 7.869, "beta": 134.68}, "sites": [["Sr", "2a", 0, 0, 0], ["Sr", "2a", 0.0928, 0, 0.5905], ["In", "2a", 0.3872, 0, 0.5725], ["Ga", "2a", 0.387, 0, 0.1975], ["Ga", "2a", 0.6984, 0, 0.3804], ["Ga", "2a", 0.7173, 0, 0.0438]], "relaxed_in": "r²SCAN", "starting_structure": "a calculated one from the Alexandria database"}, "values": {"mean_charges_e": {"Sr": 1.31, "In": -0.62, "Ga": -0.66}, "charges_of_unlike_sites_e": {"Ga1": -0.68, "Ga2": -0.68, "Ga3": -0.63}, "mean_basin_volumes_Å3": {"Sr": 20.4, "In": 30.5, "Ga": 26.4}}, "ground_state": {"method": "r²SCAN", "program": "our DFT code", "energy_above_hull_meV_per_atom": 61, "magnetic_order": "none"}, "run_times": {"this_property": ["Our DFT code, r²SCAN single point with Bader charges (6 atoms, 640 k-points): 53 s on 4 vCPUs (AMD EPYC)."]}}